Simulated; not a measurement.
{"material": "amorphous SiO₂/largely crystalline HfO₂ with an oxide layer of 75% Ba and 25% Po", "family": "dipole layers between amorphous silica and largely crystalline hafnia", "design": {"dopant": "Ba", "codopant": "Po", "share": 25}, "added_cations_1e14_per_cm2": {"Ba": 5.44, "Po": 1.81}, "method": "Learned potentials made this structure. NEP89 quenched the two films, and PET-MAD relaxed them, and then, with every mass set to 25 u, melted the middle of the stack at 5000 K, held it at 3200 K for 4.5 ps, cooled it to 1400 K in 9 ps and then to 100 K, and relaxed it. r²SCAN at 500 eV (PAW, Γ point, dipole correction) then relaxed it for up to 12 steps, towards 0.12 eV/Å. Atoms tagged 0 stayed where the potentials put them, and those tagged 2 moved as one body. The undoped stacks' and crystalline oxides' values were calculated beforehand in the DFT code, with the same PAW files. A threshold shift is the vacuum step of a blank, which is the same stack with a layer of HfO₂, less this stack's.", "check_against_measurements": "This method missed its check: for six elements, differences between mean shifts were 0.32 V off, where 0.25 was allowed and predicting no change gives 0.44. That supports a large change's direction, and not its size. The other quantities are unchecked. No measured shift was compared for Ba. No measured shift was compared for Po.", "limits": "There is no silicon channel, gate metal or fixed charge, and the layer was put at the interface by hand. The potentials have no explicit long-range electrostatics. PET-MAD's energies favour large dipoles more than r²SCAN's do, so it probably exaggerates differences between layers. The slab's free faces can set its gap. The melt's height is fixed by an assumed volume for each oxide, which the added thickness mostly repeats.", "note": "This is one small glass. Its step scatters from glass to glass by 0.6 to 1.2 V, depending on the layer, so only the mean of many is a prediction. A state's shares are as the DFT code divides it among the atoms, and another division would give other shares.", "zero_of_the_shifts": "The blank only adds HfO₂ to HfO₂, which should shift nothing, yet its vacuum step lies 0.26 ± 0.05 V from that of the stack with no layer, for an unknown cause. So the zero of these shifts is unsure by about that much, and those from the blank were mostly more negative than the measured ones.", "threshold_shift_of_all_cells_V": {"mean": -1.208, "standard_error": 0.083, "cells": 128, "mean_from_the_stack_with_no_layer": -0.944}, "r2SCAN": {"vacuum_step_hafnia_less_silica_eV": -0.077, "slab_gap_eV": 3.757, "highest_filled_state_shares": {"O": 0.93, "Si": 0.01, "Hf": 0.01, "Ba": 0.01, "Po": 0.03}, "lowest_empty_state_shares": {"O": 0.5, "Si": 0.02, "Hf": 0.05, "Ba": 0.07, "Po": 0.37}, "threshold_shift_V": -0.839, "largest_force_left_eV_per_angstrom": 0.296, "dopants": {"Ba": {"effective_coordination_number": 5.38, "oxygen_bond_angstrom": 2.703, "share_of_its_oxygens_on_Si": 0.37, "share_of_its_oxygens_on_Hf": 0.63}, "Po": {"effective_coordination_number": 3.35, "oxygen_bond_angstrom": 2.049, "share_of_its_oxygens_on_Si": 0.38, "share_of_its_oxygens_on_Hf": 0.5}}, "Si_O_Si_bridges": 45, "oxygens_on_one_Si": 7, "O_O_bonds": 0}, "structure_from_the_learned_potentials": {"cell_angstrom": [10.5, 10.5, 30.0], "elements": "O O O O O O O O O O Si O O Si O Si O Si Si Si O O Si O Si Si O O O O O O O O O Si Si Si Si O O O O Si Si Si Si O O O O O O Si O Si Si Si O Si Si O O O Si O O O O O O O O O Hf O O Hf O O O O Hf Hf O Hf Hf O O O O O O O Hf Hf Hf O O O Hf O O O O Hf O O O O O Hf Hf O O O O Hf O O O Hf Hf O O Hf Hf O O O Hf O Hf O O Hf Hf O Hf O Hf O O O Ba O Ba O Ba O O O Ba Ba O Po O O Ba O Po O", "tags": "111111010110011001101100110001111110100000001100101011010100010101000000212212122222111121121111122112211112221212222211212122112222211111212211111111111111111111", "positions_angstrom": [[2.688, 3.14, 11.165], [1.853, 5.549, 12.108], [9.56, 10.051, 10.796], [1.393, 0.626, 10.137], [8.531, 7.034, 10.754], [10.041, 4.898, 10.929], [4.453, 9.65, 6.867], [10.171, 0.545, 13.234], [8.537, 1.467, 6.419], [10.002, 6.619, 12.856], [3.207, 4.664, 11.572], [7.376, 3.233, 5.106], [0.946, 4.693, 7.108], [1.387, 3.158, 15.846], [5.747, 10.496, 10.614], [6.876, 3.673, 9.029], [5.668, 2.308, 6.631], [6.087, 0.119, 12.196], [1.435, 2.283, 10.525], [7.638, 4.477, 6.147], [7.544, 4.662, 10.125], [6.943, 2.142, 9.609], [7.037, 1.801, 5.891], [3.736, 7.984, 8.926], [10.335, 2.383, 13.375], [0.038, 10.349, 9.586], [4.227, 7.091, 6.52], [0.634, 2.072, 6.699], [2.06, 8.692, 7.001], [8.809, 8.836, 12.822], [5.202, 1.217, 12.924], [3.729, 5.574, 10.257], [7.652, 0.613, 12.292], [0.27, 2.364, 11.666], [10.433, 4.121, 13.388], [10.15, 5.696, 7.131], [8.592, 7.306, 12.364], [1.544, 3.213, 7.437], [5.978, 0.838, 9.278], [6.539, 0.26, 5.514], [0.088, 8.867, 8.833], [5.784, 6.479, 8.496], [7.687, 3.846, 7.645], [4.573, 2.698, 7.757], [5.654, 7.579, 12.596], [4.641, 6.812, 9.676], [0.469, 8.68, 7.251], [9.09, 5.178, 6.006], [5.377, 7.418, 10.987], [5.279, 3.87, 8.671], [5.982, 9.161, 12.858], [10.352, 9.984, 6.475], [1.097, 2.283, 14.47], [9.088, 10.366, 12.278], [9.738, 0.863, 8.606], [0.261, 5.236, 12.345], [5.798, 6.813, 6.889], [8.9, 5.618, 10.067], [4.536, 1.378, 8.712], [9.944, 0.983, 7.005], [3.575, 8.362, 7.337], [4.293, 4.504, 12.716], [6.461, 5.6, 6.06], [1.16, 4.775, 15.818], [6.073, 9.755, 6.73], [4.424, 7.222, 13.529], [9.519, 5.755, 8.624], [6.605, 8.215, 6.578], [3.15, 3.108, 7.096], [6.627, 10.364, 8.146], [1.504, 2.949, 9.024], [10.481, 7.232, 6.734], [4.748, 1.323, 23.077], [0.136, 10.198, 16.722], [1.245, 8.044, 24.467], [1.243, 9.298, 22.883], [10.068, 0.151, 21.315], [6.494, 5.46, 23.366], [1.376, 10.304, 18.836], [1.248, 6.573, 23.079], [6.494, 4.085, 24.836], [8.242, 9.3, 22.884], [9.995, 5.461, 23.366], [4.747, 2.793, 24.468], [2.995, 0.056, 21.263], [10.488, 6.608, 19.719], [1.451, 3.839, 20.632], [1.789, 7.677, 20.336], [8.245, 6.576, 23.076], [10.231, 5.212, 21.173], [5.89, 2.752, 20.679], [1.248, 4.047, 22.887], [9.331, 5.785, 18.308], [6.352, 10.414, 21.261], [4.726, 4.381, 20.607], [10.331, 1.075, 18.162], [1.245, 9.554, 20.691], [2.997, 1.645, 24.894], [2.995, 4.086, 24.845], [1.535, 5.208, 19.151], [4.633, 1.189, 20.582], [9.99, 1.646, 24.894], [2.997, 6.896, 24.894], [4.437, 7.908, 19.877], [3.018, 2.91, 16.055], [10.43, 6.315, 16.525], [8.745, 6.918, 15.878], [6.494, 9.336, 24.842], [8.246, 1.328, 23.068], [4.745, 6.575, 23.075], [5.034, 0.728, 18.788], [9.993, 0.21, 23.367], [5.626, 7.894, 21.281], [6.494, 6.894, 24.893], [9.995, 6.896, 24.892], [4.751, 9.299, 22.882], [4.742, 4.048, 22.885], [2.995, 0.21, 23.366], [9.833, 8.449, 20.205], [3.254, 2.812, 20.486], [1.244, 1.323, 23.083], [3.055, 6.677, 19.01], [4.747, 8.044, 24.466], [0.276, 2.508, 19.754], [2.995, 9.337, 24.835], [8.245, 2.794, 24.463], [6.697, 0.838, 17.699], [8.5, 1.373, 16.595], [8.245, 4.052, 22.881], [6.5, 1.643, 24.891], [8.244, 8.045, 24.468], [9.994, 4.088, 24.838], [6.497, 0.208, 23.366], [1.002, 7.816, 15.441], [4.517, 5.286, 18.835], [1.745, 9.006, 16.922], [8.325, 9.767, 20.634], [7.251, 8.106, 20.239], [1.245, 2.796, 24.471], [0.774, 7.485, 17.954], [2.996, 5.458, 23.371], [9.99, 9.338, 24.839], [7.045, 9.465, 17.336], [7.097, 3.061, 17.847], [6.732, 3.437, 12.707], [3.305, 7.596, 17.291], [2.087, 8.428, 13.343], [0.498, 2.56, 17.039], [8.661, 9.508, 15.406], [6.498, 3.943, 15.175], [7.124, 6.814, 12.914], [8.804, 2.475, 14.024], [6.897, 7.025, 17.904], [8.322, 3.45, 20.23], [6.153, 5.801, 21.236], [3.9, 1.262, 14.93], [2.898, 10.036, 15.482], [5.56, 1.057, 15.961], [4.117, 5.311, 15.352], [8.449, 0.649, 19.146], [8.209, 3.388, 16.132], [3.053, 5.338, 21.28]]}, "structure_after_r2SCAN": {"cell_angstrom": [10.5, 10.5, 30.0], "elements": "O O O O O O O O O O Si O O Si O Si O Si Si Si O O Si O Si Si O O O O O O O O O Si Si Si Si O O O O Si Si Si Si O O O O O O Si O Si Si Si O Si Si O O O Si O O O O O O O O O Hf O O Hf O O O O Hf Hf O Hf Hf O O O O O O O Hf Hf Hf O O O Hf O O O O Hf O O O O O Hf Hf O O O O Hf O O O Hf Hf O O Hf Hf O O O Hf O Hf O O Hf Hf O Hf O Hf O O O Ba O Ba O Ba O O O Ba Ba O Po O O Ba O Po O", "tags": "111111010110011001101100110001111110100000001100101011010100010101000000212212122222111121121111122112211112221212222211212122112222211111212211111111111111111111", "positions_angstrom": [[2.752, 3.114, 11.104], [1.9, 5.652, 11.876], [9.632, 10.05, 10.843], [1.462, 0.588, 10.029], [8.63, 7.018, 10.771], [10.003, 4.784, 10.966], [4.453, 9.65, 6.867], [10.159, 0.542, 13.277], [8.537, 1.467, 6.419], [10.046, 6.5, 12.89], [3.228, 4.66, 11.484], [7.376, 3.233, 5.106], [0.946, 4.693, 7.108], [1.411, 2.872, 15.983], [5.736, 10.509, 10.619], [6.876, 3.673, 9.029], [5.668, 2.308, 6.631], [6.107, 0.045, 12.207], [1.517, 2.226, 10.482], [7.638, 4.477, 6.147], [7.537, 4.675, 10.114], [6.947, 2.141, 9.599], [7.037, 1.801, 5.891], [3.736, 7.984, 8.926], [10.493, 2.372, 13.299], [0.05, 10.349, 9.589], [4.227, 7.091, 6.52], [0.634, 2.072, 6.699], [2.06, 8.692, 7.001], [8.887, 8.78, 12.868], [5.216, 1.099, 12.994], [3.761, 5.522, 10.151], [7.662, 0.546, 12.274], [0.374, 2.228, 11.621], [11.045, 4.028, 13.306], [10.15, 5.696, 7.131], [8.673, 7.251, 12.388], [1.544, 3.213, 7.437], [5.978, 0.838, 9.278], [6.539, 0.26, 5.514], [0.088, 8.867, 8.833], [5.784, 6.479, 8.496], [7.687, 3.846, 7.645], [4.573, 2.698, 7.757], [5.726, 7.478, 12.61], [4.647, 6.798, 9.664], [0.469, 8.68, 7.251], [9.09, 5.178, 6.006], [5.382, 7.332, 11.004], [5.279, 3.87, 8.671], [6.003, 9.067, 12.806], [10.352, 9.984, 6.475], [1.054, 2.088, 14.58], [9.108, 10.328, 12.324], [9.738, 0.863, 8.606], [0.376, 5.194, 12.285], [5.798, 6.813, 6.889], [8.925, 5.584, 10.084], [4.536, 1.378, 8.712], [9.944, 0.983, 7.005], [3.575, 8.362, 7.337], [4.285, 4.498, 12.65], [6.461, 5.6, 6.06], [1.371, 4.499, 15.941], [6.073, 9.755, 6.73], [4.556, 7.079, 13.594], [9.519, 5.755, 8.624], [6.605, 8.215, 6.578], [3.15, 3.108, 7.096], [6.627, 10.364, 8.146], [1.504, 2.949, 9.024], [10.481, 7.232, 6.734], [5.64, 1.127, 23.146], [0.85, 10.173, 16.827], [2.137, 7.848, 24.536], [2.135, 9.102, 22.953], [10.955, 0.016, 21.327], [7.386, 5.264, 23.436], [2.21, 9.983, 18.922], [2.14, 6.377, 23.148], [7.386, 3.889, 24.906], [9.134, 9.104, 22.953], [10.887, 5.265, 23.436], [5.639, 2.597, 24.538], [3.85, -0.153, 21.351], [11.225, 6.434, 19.818], [2.323, 3.708, 20.739], [2.57, 7.46, 20.309], [9.137, 6.38, 23.146], [11.101, 4.995, 21.253], [6.782, 2.546, 20.712], [2.14, 3.851, 22.956], [9.935, 5.521, 18.521], [7.248, 10.207, 21.336], [5.635, 4.161, 20.716], [11.202, 0.843, 18.472], [2.102, 9.317, 20.822], [3.889, 1.449, 24.964], [3.887, 3.89, 24.914], [2.302, 5.06, 19.195], [5.481, 1.002, 20.709], [10.882, 1.45, 24.963], [3.889, 6.7, 24.964], [5.315, 7.681, 19.967], [2.988, 2.478, 16.268], [10.808, 6.098, 16.682], [9.128, 6.593, 15.98], [7.386, 9.14, 24.911], [9.138, 1.132, 23.137], [5.637, 6.379, 23.144], [5.675, 0.39, 18.95], [10.885, 0.014, 23.437], [6.542, 7.723, 21.342], [7.386, 6.698, 24.963], [10.887, 6.7, 24.962], [5.643, 9.103, 22.951], [5.634, 3.852, 22.955], [3.887, 0.014, 23.436], [10.688, 8.179, 20.628], [4.131, 2.646, 20.637], [2.136, 1.127, 23.153], [3.909, 6.393, 19.204], [5.639, 7.848, 24.536], [1.227, 2.343, 19.844], [3.887, 9.141, 24.905], [9.137, 2.598, 24.532], [6.994, 0.572, 17.476], [8.094, 1.088, 15.696], [9.137, 3.856, 22.95], [7.392, 1.447, 24.96], [9.136, 7.849, 24.537], [10.886, 3.892, 24.907], [7.389, 0.012, 23.435], [1.442, 7.514, 15.55], [5.393, 5.035, 18.925], [2.25, 8.731, 17.036], [9.185, 9.583, 20.695], [8.108, 7.943, 20.215], [2.137, 2.6, 24.54], [0.977, 7.488, 18.022], [3.888, 5.262, 23.44], [10.882, 9.142, 24.908], [7.597, 9.253, 17.258], [7.714, 2.546, 17.849], [6.676, 3.359, 12.672], [3.736, 7.256, 17.446], [2.272, 8.197, 13.336], [0.406, 2.372, 17.149], [9.4, 9.29, 15.547], [6.502, 3.73, 15.218], [7.204, 6.736, 12.901], [8.956, 2.788, 13.65], [7.416, 6.837, 17.95], [9.17, 3.321, 20.096], [7.047, 5.613, 21.297], [3.954, 1.033, 15.004], [3.213, 9.674, 15.352], [5.396, 0.775, 16.255], [4.164, 5.112, 15.398], [9.368, 0.315, 19.075], [8.287, 3.074, 15.921], [3.927, 5.188, 21.308]]}, "run_times": ["melt and quench of 2 cells with the learned potential PET-MAD, 64 runs (162 atoms): 1,970 to 12,846 s each on 4 vCPUs (AMD EPYC, Intel Xeon).", "r²SCAN relaxation, 128 runs (162 atoms): 371 to 2,532 s each on 16 vCPUs (AMD EPYC, Intel Xeon).", "HSE06 single point, 4 runs (162 atoms): 584 to 1,464 s each on 16 vCPUs (AMD EPYC, Intel Xeon)."]}